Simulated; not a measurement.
{"formula": "La2PtIn8", "space_group": "P4/mmm", "property": "optical response and colour of a metal", "method": {"name": "r²SCAN", "program": "dft", "known_error": "In our tests on 21 metals, its reflectance near 633 nm missed the measured one by 4 percentage points in the median, but by 19 to 28 in copper, TiN and AuAl₂, and in an earlier test by 38 in VN."}, "notes": ["The spectrum is that of independent particles, without local fields or spin–orbit coupling. The free electrons' damping isn't calculated, but taken as 0.1 eV. The transitions between bands are smeared by 0.1 eV, and their lifetimes, which would smooth peaks and dips, are left out.", "A reflectance is a flat surface's at normal incidence, and the colour is that of its mirror reflection in daylight. They and ε are means over polarisations. The film is free-standing and has that mean ε, and the sunlight is AM1.5G. The sphere is far smaller than the wavelength, and a value for a range is a mean over photon energy. The dip is the lowest clear local minimum from 390 to 750 nm, and its place is only rough.", "r²SCAN misplaces the f levels of La, so the transitions from or to them are unreliable.", "The lowest plasmon is taken as the first energy at which ε₁ rises through zero with an ε₂ under 2, or under 5 if that zero is sharp. The strongest peak of energy loss can lie far higher. Over 8 eV ε₁ often grazes zero, so the plasmon can be many eV wide, and another zero could have counted. Its energy hasn't been tested against measurement."], "values": {"unscreened_plasma_energy_of_free_electrons_eV": 4.49, "least_unscreened_plasma_energy_over_polarisations_eV": 3.2, "polarisation_of_plasmon_and_onset": "across c", "lowest_plasmon_eV": 11.84, "interband_onset_eV": null, "reflectance_percent": {"450 nm": 61, "550 nm": 68, "633 nm": 68, "650 nm": 67}, "permittivity_at_633_nm": {"ε1": -11, "ε2": 27}, "dip_in_reflectance": {"wavelength_nm": 740, "reflectance_percent": 64}, "interband_ε2": {"0.5 eV": 74, "0.75 eV": 49, "1 eV": 38, "1.25 eV": 34, "1.5 eV": 30, "2 eV": 26, "3 eV": 9.6, "5 eV": 7.1}, "plasmonic_quality_−ε1/ε2_at_633_nm": 0.41, "colour_CIELAB": {"L*": 86, "a*": -3, "b*": 5, "C*": 6}, "sunlight_absorbed_by_an_opaque_piece_percent": 32, "daylight_through_a_10_nm_film_percent": 19, "width_of_hyperbolic_range_eV": 0.0, "absorption_of_a_small_sphere_in_water_um2_per_um3": {"400 to 700 nm": 17, "700 to 1350 nm": 4.2}, "mean_interband_ε2_from_800_to_2500_nm": 42}, "structure": {"cell": {"a": 4.761, "c": 12.362}, "sites": [["La", "2g", 0, 0, 0.3068], ["Pt", "1a", 0, 0, 0], ["In", "2e", 0, 0.5, 0.5], ["In", "2h", 0.5, 0.5, 0.3048], ["In", "4i", 0, 0.5, 0.121]], "relaxed_in": "r²SCAN", "starting_structure": "a calculated one from the Alexandria database"}, "ground_state": {"method": "r²SCAN", "program": "dft", "energy_above_hull_meV_per_atom": 1, "magnetic_order": "none"}, "notes_on_the_results": {"notes": ["The free electrons' plasma energy is 4.49 eV (5.0 across c and 3.2 along c). The plasmon is given for light polarised across c, where the crystal conducts best. With the transitions between bands, the lowest plasmon lies at 11.84 eV, where that polarisation's ε₁ rises through zero and ε₂, with the free electrons' part, is 0.37.", "For light polarised across c, the ε₂ of the transitions between bands is already over 1 at 0.3 eV, the lowest energy that is looked at, so no onset is given. A clear window, in which it stays under 1 just above the plasmon, is looked for only where the plasmon lies under 5 eV.", "The absorption of a small sphere of it in water has no strong, clear peak between 0.5 and 5 eV, but rises to 75 μm² per μm³ by 5 eV. The sphere's plasmon needs ε₁ near −3.5 and a small ε₂.", "From 1.60 eV to 1.78 eV, ε₁ is negative for one polarisation and positive for another. But to count as hyperbolic it has to be larger in size than ε₂ in both, and no such range is 0.05 eV wide. Within that stretch it comes nearest at 1.68 eV, where ε is −11 + 25i across c and 3.1 + 34i along c."]}, "run_times": {"this_property": ["r²SCAN single point with independent-particle optics (11 atoms, 256 k-points, 128-point k-mesh for the optics, 181 bands, k·p interpolation between the k-points): 2.4 min on 4 vCPUs (AMD EPYC)."]}}